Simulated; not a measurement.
{"material": "amorphous Ti₃₆Ta₂₆Y₂₀Zr₁₈ oxide", "nominal_atomic_percent": {"O": 67.0, "Ta": 8.58, "Ti": 11.88, "Y": 6.6, "Zr": 5.94}, "how_its_cells_were_made": "The learned potential PET-MAD-S 1.6 cooled 6 melts of about 101 atoms (starting temperature 3600 to 4500 K) at 80 to 98 K/ps, with its pressure corrected to DFT's, to 45% of their starting temperature, and then to 300 K in a few ps. VASP, in r²SCAN+rVV10 without spin, then relaxed each glass's atoms and volume at 0 K. Springs kept the hot anions from pairing. So fast a quench leaves more disorder than a real glass has, and the composition may really crystallise or unmix.", "cell": "Number 3 of 6. One cell's values scatter about the glass's.", "atoms_in_the_cell": {"O": 69, "Ta": 9, "Ti": 12, "Y": 7, "Zr": 6}, "structure": {"method": "A learned potential's quench, last relaxed in r²SCAN+rVV10 by our DFT code.", "cubic_cell_side_angstrom": 10.793, "positions_angstrom": {"O": [[6.53, 6.99, 6.26], [7.54, 8.43, 8.46], [2.42, 10.07, 5.65], [2.67, 1.74, 4.27], [7.45, 0.1, 9.19], [2.1, 0.7, 1.96], [5.03, 4.57, 3.03], [9.34, 1.63, 10.18], [1.41, 2.08, 10.24], [5.63, 1.99, 2.85], [9.5, 6.6, 9.17], [5.33, 8.17, 9.73], [4.25, 5.32, 10.45], [5.71, 2.92, 0.17], [1.08, 6.94, 3.58], [4.12, 4.03, 5.45], [6.81, 6.18, 8.88], [4.68, 5.7, 7.5], [3.37, 3.41, 8.4], [2.23, 10.03, 8.44], [7.6, 0.72, 6.19], [0.27, 0.56, 5.4], [0.34, 7.93, 1.02], [9.64, 5.6, 0.76], [5.91, 9.46, 7.04], [7.6, 4.24, 3.24], [6.36, 0.57, 0.54], [10.52, 5.66, 6.99], [0.6, 10.37, 0.09], [10.68, 0.25, 2.81], [10.57, 2.64, 1.67], [4.06, 8.33, 4.86], [0.48, 4.42, 9.44], [6.53, 7.29, 3.73], [1.43, 3.7, 6.35], [0.7, 8.05, 8.66], [0.7, 8.29, 6.0], [2.05, 4.37, 3.6], [4.15, 0.8, 7.16], [1.7, 5.59, 1.09], [6.68, 2.36, 8.43], [8.65, 10.15, 0.9], [4.33, 10.41, 2.05], [2.41, 6.19, 5.72], [8.33, 1.35, 3.45], [8.5, 8.78, 6.05], [9.5, 2.6, 7.22], [3.77, 7.69, 2.25], [10.14, 3.08, 4.62], [8.1, 7.78, 0.11], [3.82, 0.88, 10.32], [7.44, 4.47, 6.8], [7.18, 9.95, 3.62], [7.92, 2.78, 1.3], [1.85, 9.35, 3.42], [6.0, 8.52, 1.36], [3.83, 8.22, 7.45], [8.8, 6.29, 4.96], [9.74, 10.15, 8.04], [5.13, 10.73, 4.68], [2.29, 6.11, 8.39], [10.16, 4.94, 2.95], [0.97, 1.45, 7.73], [3.46, 2.86, 1.65], [2.99, 7.96, 10.49], [6.54, 2.71, 5.26], [6.58, 5.55, 0.89], [9.37, 8.6, 3.28], [7.98, 4.0, 9.81]], "Ta": [[4.61, 1.25, 1.22], [5.67, 7.58, 7.82], [7.44, 1.94, 10.32], [8.9, 10.35, 2.71], [8.17, 5.85, 10.53], [2.14, 7.98, 4.82], [7.9, 10.06, 7.39], [3.1, 4.8, 6.88], [3.49, 3.38, 3.59]], "Ti": [[0.66, 1.14, 1.0], [0.32, 6.29, 1.85], [0.18, 2.33, 6.02], [0.4, 6.05, 8.55], [1.56, 0.31, 3.92], [2.55, 8.07, 8.78], [7.56, 2.68, 6.84], [4.31, 10.1, 6.16], [8.13, 7.86, 4.44], [9.33, 3.32, 2.79], [6.65, 1.15, 4.27], [6.42, 3.9, 1.89]], "Y": [[8.47, 6.51, 7.2], [10.0, 8.82, 10.2], [5.66, 4.32, 9.05], [6.35, 5.15, 4.85], [2.49, 4.1, 10.67], [2.18, 9.23, 1.3], [0.32, 5.26, 4.87]], "Zr": [[2.9, 1.27, 8.6], [0.73, 10.01, 7.06], [4.7, 7.01, 0.64], [10.56, 2.61, 9.05], [5.26, 8.9, 3.27], [6.84, 9.32, 10.53]]}}, "density": {"method": "The volume that VASP's r²SCAN+rVV10 gave after the learned potential's quench.", "known_error": "It was 4% from the measured density (root mean square) in 45 oxide glasses and dense films.", "g_per_cm3": 5.91}, "thermal_conductivity": {"method": "Calculated by the harmonic theory of Allen and Feldman, in r²SCAN+rVV10 without spin, by our plane-wave PAW DFT code. That relaxed the cell's atoms again at its volume, to 0.003 eV/Å, and found its force constants by perturbation theory, at 500 eV and Γ. They were interpolated to 4×4×4 wavevectors, with the long-ranged forces of the Born charges. A mode's diffusivity sums its couplings to the others by the heat flux, and we gave that sum's delta function a Gaussian's standard deviation of 1.1 meV, which is four spacings of the lower half of the modes. The modes have Bose–Einstein statistics, and the structure is frozen at every temperature. Anharmonicity, the long free paths of sound waves, any electrons' heat and a film's interfaces are left out.", "known_error": "It usually reads low, and it failed its check on films. For about 55 bulk oxide glasses at room temperature, it gave a median 0.8 of the measured value, and 0.65 to 1.1 for eight in ten. About a quarter of those were measured as diffusivities, which we multiplied by our own heat capacities. For 19 oxide and nitride films the median was 0.8 too, but that range was 0.5 to 1.6, and it predicted the changes between one laboratory's films no better than assuming none. In–Zn and In–Ga–Zn oxides read 0.45 to 0.75, and no oxide of Hf or Zr could be checked. Other temperatures are nearly unchecked, and the cold values can be much lower still, as Si₃N₄'s was at 100 K.", "at_300_k_w_per_m_k": 0.941, "along_x_y_and_z_at_300_k_w_per_m_k": [0.872, 0.948, 1.0], "by_temperature_w_per_m_k": {"100 K": 0.442, "150 K": 0.633, "200 K": 0.771, "250 K": 0.87, "300 K": 0.941, "400 K": 1.03, "500 K": 1.08, "600 K": 1.11}}, "dielectric_response": {"method": "Perturbation theory in r²SCAN+rVV10 by our DFT code, on a shifted 2×2×2 mesh, with the ions' part from the harmonic modes at Γ. One soft mode can dominate that part in a cell.", "known_error": "These weren't themselves checked against measurements. In 356 oxide cells both constants were a median 2% above those of a method in VASP, whose static constant erred by about 25% against measured oxides. That one was 1.6 to 1.8 times too high for five of nine films with much La or Zr, and only 0.4 to 0.6 of the four highest measured constants, those of Nb₂O₅, SrTa₂O₆, LaLuO₃ and a bismuth borate.", "electronic_dielectric_constant": 4.83, "static_dielectric_constant": 24.4, "mean_born_charges_e": {"O": -2.57, "Ta": 6.37, "Ti": 4.95, "Y": 4.06, "Zr": 5.38}}, "run_times": ["r²SCAN+rVV10 relaxation, perturbation theory with a field and Allen–Feldman sums in our DFT code (103 atoms): 598 s on 16 vCPUs (AMD EPYC)."]}